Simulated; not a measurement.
{"formula": "RhAsTe", "space_group": "P2_13", "property": "lattice thermal conductivity", "of": {"temperature_K": 600}, "method": {"name": "the phonons' Boltzmann equation with three-phonon, four-phonon and isotope scattering, and wave-like tunnelling between branches, on forces from r²SCAN", "program": "The DFT code, phono3py 4.13 and FourPhonon 1.3, with our own scripts for the force constants", "known_error": "In our test of r²SCAN near 300 K on 44 crystals that are bonded in three dimensions, it lay typically 13% above single crystals' measured values and 50% above polycrystals', and one in ten was off by a factor of 2."}, "notes": ["The crystal is taken as perfectly ordered, and any mixing of its elements on one kind of site, as in a solid solution, would usually lower the conductivity, and greatly if their masses differ widely.", "The conductivity is a mean over directions, for the perfect lattice as it is at 0 K, whether or not that survives to this temperature.", "The force constants were fitted to the forces in 90 randomly displaced supercells, with Born charges found by perturbation theory with r²SCAN.", "The strongest bonds set the cubic forces' share, which says little of a loosely held atom.", "The carriers' medians are weighted by the heat that each mode carries, and that of the free path needn't be the product of the other two. These medians follow whichever modes still carry the heat, so more scattering can raise them.", "Branches are counted from the lowest at each wavevector.", "The phonons' mesh has 729 wavevectors, and a listed mode's share of the heat is that of all its equivalent wavevectors together. The modes nearest Γ also stand for the longer waves that the mesh misses, so their shares, and those of the lowest frequencies, depend on the mesh.", "Tunnelling between branches is in the conductivity, and is left out of the shares of the heat and of the medians.", "The grains' walls are taken to scatter every phonon.", "Wavevectors q are in the reciprocal axes of the conventional cell.", "The values leave out spin–orbit coupling."], "caution": "The crystal's structure or ground state is in some doubt; see the notes after the results.", "values": {"conductivity_W_per_m_K": 9.2, "isotopically_pure_conductivity_W_per_m_K": 9.4, "conductivity_in_100_nm_grains_W_per_m_K": 6.1, "frequency_below_which_heat_is_carried_in_100_nm_grains_cm-1": {"50%": 84, "90%": 170}, "percent_of_heat_by_the_lowest_three_branches_in_100_nm_grains": 59, "lattice_thermal_diffusivity_mm2_per_s": 4.5, "isochoric_heat_capacity_MJ_per_m3_K": 2.05, "heat_carriers": {"median_free_path_nm": 42, "median_speed_km_per_s": 2.7, "median_lifetime_ps": 14, "percent_of_heat_capacity_that_carries_half_the_heat": 2.2}, "frequency_below_which_heat_is_carried_cm-1": {"50%": 71, "90%": 160}, "percent_of_heat_by_frequency_cm-1": {"0 to 20": 5, "20 to 40": 14, "40 to 60": 19, "60 to 80": 20, "80 to 100": 16, "100 to 120": 6, "120 to 140": 7, "140 to 160": 5, "160 to 180": 5, "180 to 200": 3, "over 200": 2}, "percent_of_heat_by_branch": {"1": 26, "2": 23, "3": 21, "4": 5, "5": 3, "6": 1, "7 to 36": 21}, "modes_that_carry_the_most_heat": [{"branch": 3, "at": "q = (1/9, 1/9, 0)", "equivalent_wavevectors": 12, "frequency_cm-1": 44, "speed_km_per_s": 5.1, "lifetime_ps": 31, "percent_of_heat": 3.9}, {"branch": 3, "at": "q = (1/9, 0, 0)", "equivalent_wavevectors": 6, "frequency_cm-1": 34, "speed_km_per_s": 5.6, "lifetime_ps": 42, "percent_of_heat": 3.7}, {"branch": 2, "at": "q = (1/9, 0, 0)", "equivalent_wavevectors": 6, "frequency_cm-1": 17, "speed_km_per_s": 2.8, "lifetime_ps": 110, "percent_of_heat": 2.6}, {"branch": 2, "at": "q = (1/9, 1/9, 0)", "equivalent_wavevectors": 12, "frequency_cm-1": 30, "speed_km_per_s": 3.4, "lifetime_ps": 42, "percent_of_heat": 2.5}, {"branch": 1, "at": "q = (1/9, 1/9, 0)", "equivalent_wavevectors": 12, "frequency_cm-1": 24, "speed_km_per_s": 2.9, "lifetime_ps": 61, "percent_of_heat": 2.5}, {"branch": 3, "at": "q = (2/9, 1/9, 1/9)", "equivalent_wavevectors": 24, "frequency_cm-1": 74, "speed_km_per_s": 4.6, "lifetime_ps": 15, "percent_of_heat": 2.3}, {"branch": 1, "at": "q = (1/9, 0, 0)", "equivalent_wavevectors": 6, "frequency_cm-1": 17, "speed_km_per_s": 2.8, "lifetime_ps": 95, "percent_of_heat": 2.2}, {"branch": 3, "at": "q = (1/9, 1/9, 1/9)", "equivalent_wavevectors": 8, "frequency_cm-1": 52, "speed_km_per_s": 4.9, "lifetime_ps": 28, "percent_of_heat": 2.0}], "heat_capacity_weighted_anharmonic_linewidth_percent_of_frequency": 0.52, "cubic_forces_at_classical_thermal_displacements_percent_of_harmonic": 17, "four_phonon_percent_of_heat_carrying_phonons_scattering": 9, "tunnelling_percent_of_conductivity": 2}, "structure": {"cell": {"a": 6.204}, "sites": [["Rh", "4a", 0.2608, 0.2608, 0.2608], ["As", "4a", 0.8721, 0.8721, 0.8721], ["Te", "4a", 0.6281, 0.6281, 0.6281]], "relaxed_in": "r²SCAN", "starting_structure": "a calculated one from the Alexandria database"}, "ground_state": {"method": "r²SCAN", "program": "dft", "energy_above_hull_meV_per_atom": 8, "magnetic_order": "none"}, "notes_on_the_results": {"notes": ["The conductivity would be 15% higher without four-phonon scattering, and 2% lower in the relaxation-time approximation.", "Our own correction for the longest sound waves, which phono3py's mesh samples poorly, gives 8% of the conductivity.", "By the fitted force constants, the lowest optical mode at Γ is 104 cm⁻¹, with 62% of its kinetic energy on Te, 22% on As and 16% on Rh; and the lowest mode of the waves that double the cell, at X, is 72 cm⁻¹, moving the atoms mostly across the wavevector, with 47% of its kinetic energy on Te, 29% on Rh and 24% on As. A mode can be low because its atoms are heavy, so these shares needn't show which atom is held most loosely.", "A separate calculation of its harmonic spectrum, by frozen waves, found no imaginary mode at its own wavevectors.", "The remaining notes are on the crystal's structure and ground state.", "The crystal lies 8 meV per atom above another structure of this formula, one built by analogy in space group Pbca.", "Without spin–orbit coupling, a narrow gap in r²SCAN of a compound of Sb, Te, Hg or Tl can be too wide as well as too narrow."]}, "run_times": {"this_property": ["Drawing of randomly displaced supercells: 2 s on 4 vCPUs (AMD EPYC).", "r²SCAN single point, 82 runs: from 9 s (48 atoms, 6 k-points) to 48 s (60 atoms, 18 k-points) on 16 vCPUs (AMD EPYC), summing to 23 min.", "r²SCAN single point, 12 runs (36 atoms): from 30 s to 35 s (both of those: 2×2×2 k-mesh) on 4 vCPUs (AMD EPYC), summing to 6.4 min.", "r²SCAN DFPT permittivity and Born charges with their ground state (12 atoms, 5×5×5 k-mesh, further k-points of its own for the field's response): 32 s on 16 vCPUs (AMD EPYC).", "phono3py and FourPhonon, phonon Boltzmann transport with three-phonon scattering and randomly sampled four-phonon processes, after a fit of force constants to given forces (12 atoms, 729 three-phonon q-points): 3.1 min on 16 vCPUs (AMD EPYC).", "Together these used 7.6 vCPU-hours."]}}